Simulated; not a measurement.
{"formula": "Dy3Ga5O12", "space_group": "Ia-3d", "property": "the electronic and static permittivities, Born charges and optical vibrations at Γ", "method": {"name": "the dielectric response, starting from the crystal as relaxed in r²SCAN+rVV10", "program": "our DFT code", "run_in": "r²SCAN+rVV10", "as_run": ["Our DFT code calculated the response to a field by perturbation theory in r²SCAN, and the vibrations at Γ from displacements in r²SCAN+rVV10, for the relaxed crystal."], "by_quantity": ["birefringence: r²SCAN, of the electrons alone, at long wavelengths; in size", "electronic permittivity: r²SCAN", "refractive index: r²SCAN, of the electrons alone, at long wavelengths"], "in_general": "Perturbation theory gives the electronic permittivity and, except in most magnets, the Born charges. Where it can't take the ground state's functional, another stands in. Harmonic vibrations give the ions' part. Against measurements, r²SCAN's electronic permittivity was typically 5% off (HSE06's 2%), at worst 31% high or 66% low, and the top frequency 3%. Across 120 crystals, r²SCAN's static permittivity was typically 4% off below 20, and 21% above. Our DFT code gives the electrons' response and force constants. A repeat uses VASP. Our own scripts take slopes where runs give only forces or Berry phases, impose symmetry and sum rules, find the modes, and apply Gonze and Lee's formulas.", "caveats": ["Our PAW files hold the 4f electrons of Dy in the core, as those of a trivalent ion, so its 4f moments and levels are left out unless a method treats that shell by name."]}, "notes": ["Our DFT code calculated the response to a field by perturbation theory in r²SCAN, and the vibrations at Γ from displacements in r²SCAN+rVV10, for the relaxed crystal."], "values": {"electronic_permittivity": "3.85 (in r²SCAN)", "static_permittivity": 12.3, "refractive_index": "1.962 (in r²SCAN)", "birefringence": "0 (in r²SCAN)", "lowest_optical_vibration_at_Γ_in_cm⁻¹": 86, "highest_vibration_at_Γ_without_the_longitudinal_shift_in_cm⁻¹": 756, "highest_vibration_at_Γ_with_the_longitudinal_shift_in_cm⁻¹": 756}, "structure": {"cell": {"a": 12.232}, "sites": [["Dy", "24c", 0.125, 0, 0.25], ["Ga", "16a", 0, 0, 0], ["Ga", "24d", 0.375, 0, 0.25], ["O", "96h", 0.0277, 0.056, 0.6498]], "relaxed_in": "r²SCAN+rVV10", "starting_structure": "a measured one from the Crystallography Open Database"}, "notes_on_the_results": {"notes": ["Electronic permittivity ε∞, with the ions held: 3.85. Well below the gap and above the vibrations, the mean gives a refractive index of 1.962.", "Born charges in e, as means over directions: Dy +3.81, Ga1 +3.33, Ga2 +2.78 (principal values +2.60, +2.60 and +3.13), O −2.20 (principal values −2.51, −2.09 and −2.01).", "Static permittivity, with the ions free and the cell held: 12.3. Of the 8.42 that the ions add to the mean, 3.30 comes from the vibration at 313 cm⁻¹ (kinetic energy 75% O and 18% Ga), 1.42 from that at 373 cm⁻¹ (74% O and 25% Ga) and 0.74 from that at 224 cm⁻¹ (54% Ga, 28% O and 18% Dy). The lowest vibration that adds 0.1 or more is at 110 cm⁻¹ (69% Ga, 15% Dy and 15% O), and adds 0.44. The polar vibrations' mean frequency, weighted by what each adds and taken over inverse squares, is 244 cm⁻¹.", "Optical vibrations at Γ, without the longitudinal shift, run from 86 to 756 cm⁻¹, and number 237. The lowest one's kinetic energy is 81% Dy and 11% Ga, and the highest one's 90% O. With the field that a long polar wave brings, the polar vibrations reach 722 cm⁻¹ at most, so the highest frequency is still the 756 of one that isn't polar."]}, "run_times": {"this_calculation": ["Our DFT code, r²SCAN+rVV10 finite-difference Γ-point phonons with their ground state (80 atoms, 3×3×3 k-mesh): 25 min on 16 vCPUs (AMD EPYC).", "Our DFT code, r²SCAN DFPT permittivity and Born charges with their ground state (80 atoms, 3×3×3 k-mesh): 3.8 min on 16 vCPUs (AMD EPYC).", "Together these used 7.6 vCPU-hours."]}}